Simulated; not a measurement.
{"series": "Mg adatoms at a B step (with a triangular microfacet) of metals' close-packed faces", "what_changes": "the substrate's metal", "about": "These values are gathered from the members' own records, and the series may have further members that aren't given here. A pair of members is compared in the methods that have both. The methods disagree on it if two put it in opposite orders, each by more than any stated margin, and it's otherwise too close to tell if one is within that margin. Signs are counted likewise. A percentage is null where the mean size is within the margin. Agreement between methods doesn't show that they're right.", "quantities": [{"quantity": "barrier for hopping along the step's foot, in eV", "methods_and_checks": ["Plane-wave PAW in the DFT code. Sites and paths were searched on a learned potential that was corrected to each member's first method, and were converged in every semilocal one, while any hybrid's values are single points. The steps lie only four to six rows apart, and wider terraces weren't tried. That, the slab's thinness and its k-mesh can each move a small value by a large part of itself. A barrier for hopping is the highest saddle on the lowest route that was found from the adatom's lowest site to a copy of it, less that site's energy. Against 5 measured barriers along steps, r²SCAN+rVV10's median error is 35% (0.27 eV), and against 10 measured Ehrlich–Schwoebel barriers it is 0.15 eV (120% of their mean size), with 0.68 eV the worst. PBEsol's are 39% and 136%, and RPBE's 30% and 98%. Always guessing the median measured value would err by 18% and 0.05 eV (44%), so both miss our marks. It was noticed afterwards that one measured descent probably counts from a trap at the step's brink. Counted so, r²SCAN+rVV10's median error falls to 0.10 eV (85%), which still misses. Real steps have kinks, at which descent can be easier."], "members": [{"member": "Mg(0001)", "r²SCAN+rVV10": 0.148, "PBEsol": 0.145, "RPBE": 0.147}, {"member": "Al(111)", "r²SCAN+rVV10": 0.29, "PBEsol": 0.254, "RPBE": 0.25}, {"member": "Ti(0001)", "note": "Its own record lists a doubt.", "PBEsol": 0.052, "RPBE": 0.098}, {"member": "Co(0001)", "note": "Its own record lists a doubt.", "RPBE": 0.139, "r²SCAN+rVV10": 0.092}, {"member": "fcc Co(111)", "RPBE": 0.137, "r²SCAN+rVV10": 0.133}, {"member": "Ni(111)", "RPBE": 0.159, "r²SCAN+rVV10": 0.161}, {"member": "Cu(111)", "r²SCAN+rVV10": 0.172, "PBEsol": 0.177, "RPBE": 0.165}, {"member": "Zn(0001)", "r²SCAN+rVV10": 0.172, "PBEsol": 0.166, "RPBE": 0.173}, {"member": "Zr(0001)", "note": "Its own record lists a doubt.", "PBEsol": 0.14, "r²SCAN+rVV10": 0.209, "RPBE": 0.169}, {"member": "Ru(0001)", "note": "Its own record lists a doubt.", "PBEsol": 0.281, "r²SCAN+rVV10": 0.258, "RPBE": 0.26}, {"member": "Rh(111)", "note": "Its own record lists a doubt.", "PBEsol": 0.27, "r²SCAN+rVV10": 0.243, "RPBE": 0.246}, {"member": "Pd(111)", "note": "Its own record lists a doubt.", "PBEsol": 0.248, "r²SCAN+rVV10": 0.255, "RPBE": 0.233}, {"member": "Ag(111)", "r²SCAN+rVV10": 0.198, "PBEsol": 0.212, "RPBE": 0.175}, {"member": "Hf(0001)", "note": "Its own record lists a doubt.", "PBEsol": 0.254, "r²SCAN+rVV10": 0.315, "RPBE": 0.284}, {"member": "Re(0001)", "r²SCAN+rVV10": 0.267, "PBEsol": 0.277, "RPBE": 0.263}, {"member": "Os(0001)", "note": "Its own record lists a doubt.", "r²SCAN+rVV10": 0.254, "PBEsol": 0.28, "RPBE": 0.253}, {"member": "Ir(111)", "note": "Its own record lists a doubt.", "r²SCAN+rVV10": 0.273, "PBEsol": 0.286, "RPBE": 0.257}, {"member": "Pt(111)", "note": "Its own record lists a doubt.", "PBEsol": 0.237, "r²SCAN+rVV10": 0.231, "RPBE": 0.21}, {"member": "Au(111)", "r²SCAN+rVV10": 0.195, "PBEsol": 0.202, "RPBE": 0.165}], "agreement": {"margin": 0.02, "r²SCAN+rVV10 against RPBE": {"on_each_member's_sign": {"agree": 18, "disagree": 0}, "on_each_pair's_order": {"agree": 109, "disagree": 0, "too_close_to_tell": 44}, "mean_difference": 0.0101, "mean_absolute_difference_as_percent_of_the_mean_size": 8.0, "mean_absolute_difference_in_changes_between_members_as_percent_of_their_mean_size": 38.7}, "PBEsol against RPBE": {"on_each_member's_sign": {"agree": 16, "disagree": 0}, "on_each_pair's_order": {"agree": 79, "disagree": 4, "too_close_to_tell": 37}, "mean_difference": 0.00831, "mean_absolute_difference_as_percent_of_the_mean_size": 10.8, "mean_absolute_difference_in_changes_between_members_as_percent_of_their_mean_size": 45.9}}}, {"quantity": "Ehrlich–Schwoebel barrier, by a hop, in eV", "methods_and_checks": ["Plane-wave PAW in the DFT code. Sites and paths were searched on a learned potential that was corrected to each member's first method, and were converged in every semilocal one, while any hybrid's values are single points. The steps lie only four to six rows apart, and wider terraces weren't tried. That, the slab's thinness and its k-mesh can each move a small value by a large part of itself. An Ehrlich–Schwoebel barrier is the descent's saddle less that of the terrace's hop. Against 5 measured barriers along steps, r²SCAN+rVV10's median error is 35% (0.27 eV), and against 10 measured Ehrlich–Schwoebel barriers it is 0.15 eV (120% of their mean size), with 0.68 eV the worst. PBEsol's are 39% and 136%, and RPBE's 30% and 98%. Always guessing the median measured value would err by 18% and 0.05 eV (44%), so both miss our marks. It was noticed afterwards that one measured descent probably counts from a trap at the step's brink. Counted so, r²SCAN+rVV10's median error falls to 0.10 eV (85%), which still misses. Real steps have kinks, at which descent can be easier."], "members": [{"member": "Mg(0001)", "r²SCAN+rVV10": 0.119, "PBEsol": 0.12, "RPBE": 0.046}, {"member": "Al(111)", "r²SCAN+rVV10": 0.185, "PBEsol": 0.187, "RPBE": 0.092}, {"member": "Ti(0001)", "note": "Its own record lists a doubt.", "PBEsol": 0.806, "RPBE": 0.619}, {"member": "Co(0001)", "note": "Its own record lists a doubt.", "RPBE": 0.51, "r²SCAN+rVV10": 0.607}, {"member": "fcc Co(111)", "RPBE": 0.543, "r²SCAN+rVV10": 0.66}, {"member": "Ni(111)", "RPBE": 0.516, "r²SCAN+rVV10": 0.529}, {"member": "Cu(111)", "r²SCAN+rVV10": 0.449, "PBEsol": 0.435, "RPBE": 0.34}, {"member": "Zn(0001)", "r²SCAN+rVV10": -0.026}, {"member": "Zr(0001)", "note": "Its own record lists a doubt.", "PBEsol": 0.675, "r²SCAN+rVV10": 0.621, "RPBE": 0.584}, {"member": "Ru(0001)", "note": "Its own record lists a doubt.", "PBEsol": 0.716, "r²SCAN+rVV10": 0.744, "RPBE": 0.617}, {"member": "Rh(111)", "note": "Its own record lists a doubt.", "PBEsol": 0.591, "r²SCAN+rVV10": 0.61, "RPBE": 0.511}, {"member": "Pd(111)", "note": "Its own record lists a doubt.", "PBEsol": 0.639, "r²SCAN+rVV10": 0.607, "RPBE": 0.533}, {"member": "Ag(111)", "r²SCAN+rVV10": 0.312, "PBEsol": 0.319, "RPBE": 0.218}, {"member": "Hf(0001)", "note": "Its own record lists a doubt.", "PBEsol": 0.667, "r²SCAN+rVV10": 0.689, "RPBE": 0.614}, {"member": "Re(0001)", "r²SCAN+rVV10": 0.495, "PBEsol": 0.496, "RPBE": 0.398}, {"member": "Os(0001)", "note": "Its own record lists a doubt.", "r²SCAN+rVV10": 0.576, "PBEsol": 0.527, "RPBE": 0.451}, {"member": "Ir(111)", "note": "Its own record lists a doubt.", "r²SCAN+rVV10": 0.352, "PBEsol": 0.315, "RPBE": 0.28}, {"member": "Pt(111)", "note": "Its own record lists a doubt.", "PBEsol": 0.412, "r²SCAN+rVV10": 0.455, "RPBE": 0.375}, {"member": "Au(111)", "r²SCAN+rVV10": 0.232, "PBEsol": 0.238, "RPBE": 0.196}], "agreement": {"margin": 0.02, "RPBE against r²SCAN+rVV10": {"on_each_member's_sign": {"agree": 17, "disagree": 0}, "on_each_pair's_order": {"agree": 122, "disagree": 2, "too_close_to_tell": 12}, "mean_difference": -0.0834, "mean_absolute_difference_as_percent_of_the_mean_size": 17.2, "mean_absolute_difference_in_changes_between_members_as_percent_of_their_mean_size": 16.7}, "PBEsol against r²SCAN+rVV10": {"on_each_member's_sign": {"agree": 14, "disagree": 0}, "on_each_pair's_order": {"agree": 85, "disagree": 0, "too_close_to_tell": 6}, "mean_difference": -0.00779, "mean_absolute_difference_as_percent_of_the_mean_size": 4.9, "mean_absolute_difference_in_changes_between_members_as_percent_of_their_mean_size": 14.3}}}, {"quantity": "Ehrlich–Schwoebel barrier, by exchange, in eV", "methods_and_checks": ["Plane-wave PAW in the DFT code. Sites and paths were searched on a learned potential that was corrected to each member's first method, and were converged in every semilocal one, while any hybrid's values are single points. The steps lie only four to six rows apart, and wider terraces weren't tried. That, the slab's thinness and its k-mesh can each move a small value by a large part of itself. An Ehrlich–Schwoebel barrier is the descent's saddle less that of the terrace's hop. Against 5 measured barriers along steps, r²SCAN+rVV10's median error is 35% (0.27 eV), and against 10 measured Ehrlich–Schwoebel barriers it is 0.15 eV (120% of their mean size), with 0.68 eV the worst. PBEsol's are 39% and 136%, and RPBE's 30% and 98%. Always guessing the median measured value would err by 18% and 0.05 eV (44%), so both miss our marks. It was noticed afterwards that one measured descent probably counts from a trap at the step's brink. Counted so, r²SCAN+rVV10's median error falls to 0.10 eV (85%), which still misses. Real steps have kinks, at which descent can be easier."], "members": [{"member": "Mg(0001)", "r²SCAN+rVV10": -0.007, "PBEsol": -0.005, "RPBE": -0.004}, {"member": "Al(111)", "r²SCAN+rVV10": 0.098, "PBEsol": 0.058, "RPBE": 0.057}, {"member": "Ti(0001)", "note": "Its own record lists a doubt.", "PBEsol": 0.567, "RPBE": 0.521}, {"member": "Co(0001)", "note": "Its own record lists a doubt.", "RPBE": 0.701, "r²SCAN+rVV10": 0.554}, {"member": "fcc Co(111)", "RPBE": 0.685, "r²SCAN+rVV10": 0.658}, {"member": "Ni(111)", "RPBE": 0.501, "r²SCAN+rVV10": 0.611}, {"member": "Cu(111)", "r²SCAN+rVV10": 0.311, "PBEsol": 0.308, "RPBE": 0.218}, {"member": "Zn(0001)", "r²SCAN+rVV10": -0.074}, {"member": "Zr(0001)", "note": "Its own record lists a doubt.", "PBEsol": 0.458, "r²SCAN+rVV10": 0.46, "RPBE": 0.453}, {"member": "Rh(111)", "note": "Its own record lists a doubt.", "PBEsol": 0.791, "r²SCAN+rVV10": 0.662, "RPBE": 0.618}, {"member": "Pd(111)", "note": "Its own record lists a doubt.", "PBEsol": 0.373, "r²SCAN+rVV10": 0.307, "RPBE": 0.221}, {"member": "Ag(111)", "r²SCAN+rVV10": 0.104, "PBEsol": 0.129, "RPBE": 0.03}, {"member": "Hf(0001)", "note": "Its own record lists a doubt.", "PBEsol": 0.838, "r²SCAN+rVV10": 0.89, "RPBE": 0.838}, {"member": "Pt(111)", "note": "Its own record lists a doubt.", "PBEsol": 0.781, "r²SCAN+rVV10": 0.697, "RPBE": 0.621}, {"member": "Au(111)", "r²SCAN+rVV10": -0.011, "PBEsol": 0.04, "RPBE": -0.046}], "agreement": {"margin": 0.02, "RPBE against r²SCAN+rVV10": {"on_each_member's_sign": {"agree": 11, "disagree": 0, "too_close_to_tell": 2}, "on_each_pair's_order": {"agree": 68, "disagree": 4, "too_close_to_tell": 6}, "mean_difference": -0.0339, "mean_absolute_difference_as_percent_of_the_mean_size": 14.8, "mean_absolute_difference_in_changes_between_members_as_percent_of_their_mean_size": 20.4}, "PBEsol against r²SCAN+rVV10": {"on_each_member's_sign": {"agree": 8, "disagree": 0, "too_close_to_tell": 2}, "on_each_pair's_order": {"agree": 40, "disagree": 0, "too_close_to_tell": 5}, "mean_difference": 0.026, "mean_absolute_difference_as_percent_of_the_mean_size": 12.8, "mean_absolute_difference_in_changes_between_members_as_percent_of_their_mean_size": 17.9}}}, {"quantity": "energy at the step's foot, from the terrace, in eV", "methods_and_checks": ["Plane-wave PAW in the DFT code. Sites and paths were searched on a learned potential that was corrected to each member's first method, and were converged in every semilocal one, while any hybrid's values are single points. The steps lie only four to six rows apart, and wider terraces weren't tried. That, the slab's thinness and its k-mesh can each move a small value by a large part of itself. It is negative where the step's foot binds the adatom more strongly than the terrace does. It wasn't checked against measurements."], "members": [{"member": "Mg(0001)", "r²SCAN+rVV10": -0.725, "PBEsol": -0.685, "RPBE": -0.622}, {"member": "Al(111)", "r²SCAN+rVV10": -0.671, "PBEsol": -0.647, "RPBE": -0.571}, {"member": "Ti(0001)", "note": "Its own record lists a doubt.", "PBEsol": -0.172, "RPBE": -0.245}, {"member": "Co(0001)", "note": "Its own record lists a doubt.", "RPBE": -0.315, "r²SCAN+rVV10": -0.319}, {"member": "fcc Co(111)", "RPBE": -0.3, "r²SCAN+rVV10": -0.385}, {"member": "Ni(111)", "RPBE": -0.506, "r²SCAN+rVV10": -0.604}, {"member": "Cu(111)", "r²SCAN+rVV10": -0.595, "PBEsol": -0.598, "RPBE": -0.503}, {"member": "Zn(0001)", "r²SCAN+rVV10": -0.883}, {"member": "Zr(0001)", "note": "Its own record lists a doubt.", "PBEsol": -0.299, "r²SCAN+rVV10": -0.413, "RPBE": -0.304}, {"member": "Ru(0001)", "note": "Its own record lists a doubt.", "PBEsol": -0.463, "r²SCAN+rVV10": -0.434, "RPBE": -0.404}, {"member": "Rh(111)", "note": "Its own record lists a doubt.", "PBEsol": -0.655, "r²SCAN+rVV10": -0.633, "RPBE": -0.588}, {"member": "Pd(111)", "note": "Its own record lists a doubt.", "PBEsol": -0.709, "r²SCAN+rVV10": -0.735, "RPBE": -0.666}, {"member": "Ag(111)", "r²SCAN+rVV10": -0.523, "PBEsol": -0.557, "RPBE": -0.442}, {"member": "Hf(0001)", "note": "Its own record lists a doubt.", "PBEsol": -0.323, "r²SCAN+rVV10": -0.352, "RPBE": -0.275}, {"member": "Re(0001)", "r²SCAN+rVV10": -0.333, "PBEsol": -0.378, "RPBE": -0.3}, {"member": "Os(0001)", "note": "Its own record lists a doubt.", "r²SCAN+rVV10": -0.43, "PBEsol": -0.483, "RPBE": -0.408}, {"member": "Ir(111)", "note": "Its own record lists a doubt.", "r²SCAN+rVV10": -0.692, "PBEsol": -0.711, "RPBE": -0.612}, {"member": "Pt(111)", "note": "Its own record lists a doubt.", "PBEsol": -0.7, "r²SCAN+rVV10": -0.688, "RPBE": -0.613}, {"member": "Au(111)", "r²SCAN+rVV10": -0.616, "PBEsol": -0.64, "RPBE": -0.496}], "agreement": {"margin": 0.02, "RPBE against r²SCAN+rVV10": {"on_each_member's_sign": {"agree": 17, "disagree": 0}, "on_each_pair's_order": {"agree": 116, "disagree": 1, "too_close_to_tell": 19}, "mean_difference": 0.0719, "mean_absolute_difference_as_percent_of_the_mean_size": 13.4, "mean_absolute_difference_in_changes_between_members_as_percent_of_their_mean_size": 22.3}, "PBEsol against r²SCAN+rVV10": {"on_each_member's_sign": {"agree": 14, "disagree": 0}, "on_each_pair's_order": {"agree": 76, "disagree": 3, "too_close_to_tell": 12}, "mean_difference": -0.000571, "mean_absolute_difference_as_percent_of_the_mean_size": 6.0, "mean_absolute_difference_in_changes_between_members_as_percent_of_their_mean_size": 28.7}}}, {"quantity": "adsorption energy at the step's foot, in eV", "methods_and_checks": ["Plane-wave PAW in the DFT code. Sites and paths were searched on a learned potential that was corrected to each member's first method, and were converged in every semilocal one, while any hybrid's values are single points. The steps lie only four to six rows apart, and wider terraces weren't tried. That, the slab's thinness and its k-mesh can each move a small value by a large part of itself. An adsorption energy is from the clean slab and the free atom, and is negative where the atom binds. Against 26 measured adsorption energies of metal atoms, nearly all on metals, r²SCAN+rVV10's median error is 26% (0.53 eV; always guessing the measured median gives 15%), and it binds too strongly in 21. That misses our mark of 10%."], "members": [{"member": "Mg(0001)", "r²SCAN+rVV10": -1.531, "PBEsol": -1.467, "RPBE": -1.1}, {"member": "Al(111)", "r²SCAN+rVV10": -1.753, "PBEsol": -1.696, "RPBE": -1.251}, {"member": "Ti(0001)", "note": "Its own record lists a doubt.", "PBEsol": -2.284, "r²SCAN+rVV10": -2.3, "RPBE": -1.773}, {"member": "Co(0001)", "note": "Its own record lists a doubt.", "RPBE": -1.945, "r²SCAN+rVV10": -2.635}, {"member": "fcc Co(111)", "RPBE": -1.977, "r²SCAN+rVV10": -2.838}, {"member": "Ni(111)", "RPBE": -2.262, "r²SCAN+rVV10": -2.883}, {"member": "Cu(111)", "r²SCAN+rVV10": -2.641, "PBEsol": -2.556, "RPBE": -1.854}, {"member": "Zn(0001)", "r²SCAN+rVV10": -1.75, "PBEsol": -1.643, "RPBE": -1.071}, {"member": "Zr(0001)", "note": "Its own record lists a doubt.", "PBEsol": -2.247, "r²SCAN+rVV10": -2.339, "RPBE": -1.808}, {"member": "Ru(0001)", "note": "Its own record lists a doubt.", "PBEsol": -3.009, "r²SCAN+rVV10": -3.084, "RPBE": -2.334}, {"member": "Rh(111)", "note": "Its own record lists a doubt.", "PBEsol": -3.379, "r²SCAN+rVV10": -3.459, "RPBE": -2.657}, {"member": "Pd(111)", "note": "Its own record lists a doubt.", "PBEsol": -3.646, "r²SCAN+rVV10": -3.694, "RPBE": -2.891}, {"member": "Ag(111)", "r²SCAN+rVV10": -2.23, "PBEsol": -2.259, "RPBE": -1.512}, {"member": "Hf(0001)", "note": "Its own record lists a doubt.", "PBEsol": -2.321, "r²SCAN+rVV10": -2.484, "RPBE": -1.874}, {"member": "Re(0001)", "r²SCAN+rVV10": -2.745, "PBEsol": -2.671, "RPBE": -2.038}, {"member": "Os(0001)", "note": "Its own record lists a doubt.", "r²SCAN+rVV10": -3.186, "PBEsol": -3.087, "RPBE": -2.415}, {"member": "Ir(111)", "note": "Its own record lists a doubt.", "r²SCAN+rVV10": -3.738, "PBEsol": -3.573, "RPBE": -2.866}, {"member": "Pt(111)", "note": "Its own record lists a doubt.", "PBEsol": -3.89, "r²SCAN+rVV10": -4.093, "RPBE": -3.174}, {"member": "Au(111)", "r²SCAN+rVV10": -3.07, "PBEsol": -3.005, "RPBE": -2.244}], "agreement": {"margin": 0.02, "all methods": {"on_each_member's_sign": {"agree": 19, "disagree": 0}, "on_each_pair's_order": {"agree": 161, "disagree": 4, "too_close_to_tell": 6}}, "RPBE against r²SCAN+rVV10": {"on_each_member's_sign": {"agree": 19, "disagree": 0}, "on_each_pair's_order": {"agree": 163, "disagree": 3, "too_close_to_tell": 5}, "mean_difference": 0.706, "mean_absolute_difference_as_percent_of_the_mean_size": 25.6, "mean_absolute_difference_in_changes_between_members_as_percent_of_their_mean_size": 19.6}, "PBEsol against r²SCAN+rVV10": {"on_each_member's_sign": {"agree": 16, "disagree": 0}, "on_each_pair's_order": {"agree": 115, "disagree": 2, "too_close_to_tell": 3}, "mean_difference": 0.0852, "mean_absolute_difference_as_percent_of_the_mean_size": 3.2, "mean_absolute_difference_in_changes_between_members_as_percent_of_their_mean_size": 7.0}}}]}